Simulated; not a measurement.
{"formula": "Ba2ZrMoO6", "space_group": "I4/mmm", "property": "refractive index and optical absorption", "method": {"name": "r²SCAN+U by independent particles, moved to HSE06's gap, without excitons, local fields, phonons or spin–orbit coupling", "program": "dft", "known_error": "We have no test on magnets, and in our tests on 54 other crystals with direct gaps over 1.2 eV, it missed the refractive index measured below the gap by 3% on average."}, "notes": ["Those differ slightly, which adds to the error of any difference between the runs, and can by itself fail a check.", "In a magnet one shift for all transitions is crude, and those within an ion's own shell, which colour many such crystals, are missing.", "The onsets share the error of HSE06's gap. In our one test on a magnet of a 4d or 5d metal HSE06's gap was about 2 eV wider than the measured one, and in 44 magnetic insulators of 3d metals it missed by 0.7 eV on average.", "The remaining notes are on the crystal's structure and ground state.", "The gap in r²SCAN+U may be too narrow, but a U on Mo or W can also open a gap in a crystal that is really a metal.", "r²SCAN+U can choose the wrong magnetic order, or give one to a crystal that really has none.", "With a U, an order of the d orbitals can distort a crystal far more than it really does."], "caution": "Some of these results are doubtful; see the notes after them.", "structure": {"cell": {"a": 5.826, "c": 8.394}, "sites": [["Ba", "4d", 0, 0.5, 0.25], ["Zr", "2a", 0, 0, 0], ["Mo", "2b", 0, 0, 0.5], ["O", "4e", 0, 0, 0.2487], ["O", "8h", 0.2553, 0.2553, 0]], "relaxed_in": "r²SCAN+U (U = 2.7 eV on Mo)", "starting_structure": "a calculated one from the Alexandria database"}, "values": {"refractive_index_at_long_wavelengths": 2.26, "electronic_permittivity": 5.11, "refractive_index_at_589_nm": 2.38, "refractive_index_at_589_nm_by_polarisation": {"across c": 2.39, "along c": 2.35}, "birefringence_at_long_wavelengths": 0.03, "birefringence_at_589_nm": 0.033, "abbe_number": null, "onset_of_direct_absorption_at_1_per_μm_eV": 2.96, "onset_above_band_gap_eV": 2.14, "onset_of_direct_absorption_at_10_per_μm_eV": 3.27, "direct_absorption_at_589_nm_per_μm": 0.1, "efficiency_of_an_ideal_solar_cell_0.5_μm_thick_by_direct_absorption_percent": 1.9}, "ground_state": {"method": "r²SCAN+U", "program": "dft", "energy_above_hull_meV_per_atom": 2, "magnetic_order": "antiferromagnetic"}, "notes_on_the_results": {"notes": ["Every transition is moved up by 0.13 eV, which makes the least direct gap 0.88 eV, as in HSE06. The band gap in HSE06 is 0.82 eV, and without phonons nothing is absorbed between the two.", "The transition across r²SCAN+U's least direct gap is forbidden or nearly so: its Kane energy 2|p|²/m is under 0.01 eV. The first transition at that point whose mean Kane energy is 1 eV or more lies 2.08 eV higher.", "Direct absorption that is under 1 per μm, but can still matter in a thick piece, begins at the least direct gap of 0.88 eV.", "Some polarisation reaches 1 per μm at 2.92 eV, and at 3.20 eV all of them do, a spread of 0.28 eV. By axis, it is first reached at 2.92 eV across c and 3.20 eV along c.", "Up to 8 eV, the mean ε₂, smoothed, has peaks of 5.2 at 3.5 eV, 2.7 at 4.4 eV and 6.2 at 6.6 eV.", "Light of 589 nm lies above the direct gap, so the index there is the real part of a complex one, which we haven't tested and which can change fast with the wavelength. The mean index rises by 0.1168 from 656 to 486 nm, for an Abbe number of 11.8, which doesn't count, since the crystal absorbs at or near those wavelengths.", "Sunlight (AM1.5G) offers 53.4 mA/cm² above the band gap of 0.82 eV, of which a film 500 nm thick on a mirror, with no reflection at its front, absorbs 4.4 by direct transitions. With only the radiative loss of a perfect absorber with that gap, a film's efficiency would be 1.9%.", "HSE06 can hold up moments and open a false gap in a compound of a 4d or 5d metal that is really a metal, as many ruthenates and molybdates are.", "The remaining notes are on the crystal's structure and ground state.", "The crystal's relaxation began in space group Fm-3m with 10 atoms in the primitive cell, and didn't keep that symmetry.", "Against the structure on which the magnetic orders were first compared, the lowest one's relaxation strains the crystal by up to 1.4%."]}, "run_times": {"this_property": ["HSE06 single point (20 atoms, 32 k-points, spin-polarised): 26 s on 16 vCPUs (AMD EPYC).", "PBEsol+U single point, 2 runs (20 atoms, 8 k-points, spin-polarised): 8 to 10 s each on 4 vCPUs (AMD EPYC).", "PBEsol+U search for the lowest filling of the orbitals (20 atoms, 8 k-points, spin-polarised, light settings): 41 s on 4 vCPUs (AMD EPYC).", "HSE06 single point (20 atoms, 32 k-points, spin-polarised): 1.7 min on 16 vCPUs (AMD EPYC).", "r²SCAN+U single point with independent-particle optics, 2 runs (20 atoms, 150 k-points, spin-polarised): 29 s (1 k-point for the optics, 67 empty bands) and 18 min (101 empty bands) on 16 vCPUs (AMD EPYC).", "Together these used 5.6 vCPU-hours."]}}